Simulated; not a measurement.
{"property": "hyperfine couplings of a paramagnetic defect, as ESR and ENDOR would see them", "host": "α-quartz SiO₂", "formula": "SiO2", "defect": "Al on a site of Si next to As on a site of Si", "symbol": "Al_Si–As_Si", "charge": 1, "spin_S": "1/2", "method": "Every coupling is calculated by DFT, and not measured, in the plane-wave PAW program VASP 6.6.1 (a patched build), with the tensors as in Szász, Hornos, Marsman and Gali (Phys. Rev. B 88, 075202). Each is under its method's name: the screened hybrid HSE06; DD-PBE0, an unscreened hybrid with a share of 1/ε∞ = 0.417 of exact exchange (with ε∞ from r²SCAN in our DFT code); the meta-GGA r²SCAN; or the GGA PBEsol. With less exact exchange a trapped carrier tends to spread further. The cell has 144 sites, on r²SCAN's lattice from our DFT code, with the Γ point alone, a cutoff of 400 eV and the PAW files Al_GW, As_GW, O and Si_GW. The starting structure and the spin came from an earlier search over sites, shapes and spins, in r²SCAN and HSE06 in our DFT code. HSE06 relaxed it at that spin, aiming at forces under 0.05 eV/Å. Each method was then made self-consistent at that one structure and spin, from HSE06's orbitals. The contact term includes VASP's perturbative term for the core's polarisation at O, which VASP finds with a GGA's potential in every method. It leaves out the frozen core's polarisation at Al, As and Si. The calculation is scalar-relativistic, with no spin–orbit coupling, and so has no g shift and no orbital term. It has no vibrations either. Nuclear spins, moments and abundances are from EasySpin's table, after Stone (IAEA INDC(NDS)-0658 and 0650).", "lab_check": "For nuclei other than transition-metal guests' own, the method passed its check against 73 measured couplings of 45 centres: HSE06's median error in a coupling's size was 7%, with 65 within 30%. DD-PBE0's was 7%, r²SCAN's 10% and PBEsol's 19%. HSE06's median error in 16 measured quadrupole couplings' sizes was 8%, and 58 of 71 centres had the point group of their source's model. Signs weren't checked, and many of the measured values were read from abstracts or from others' tables. Another 8 measured centres have no finished calculation.", "known_error": "In tests in HSE06 on a few centres, the largest coupling of the atom with the most spin changed by up to 7% in a cell twice as large (5 centres, in SiC, AlN, Si₃N₄ and HfO₂), by up to 3% with a higher cutoff and finer grids (9 centres), and by under 1% when relaxed further (10). In the first two of those tests, weaker couplings changed by up to 11% and 6%. All of those were at the Γ point. For five more centres in smaller cells of InGaZnO₄, In₂O₃ and ZnO, three of them at a mean-value point, the higher cutoff and finer grids changed none by over 4%. In narrower gaps the spin reaches further, and the errors are larger: for Se⁺ in Si, in PBEsol, 512 sites on a mesh changed the nearest Si's coupling by about 20%, and a weaker one by over a factor of two. Each PAW file was tested on a few small radicals or free ions, against all-electron X2C in PySCF in the same functional, with the coupling's operator by our own code. Each isotope below has VASP's error in a for the worst test with s-like spin, and for the worst with pure p or d spin, whose a comes from polarisation alone, where there was such a test. Those errors are percentages of the all-electron HSE06 value, and a positive one lies on the side away from zero. With p or d spin, much of r²SCAN's and PBEsol's difference from HSE06 in a is this error in the core's treatment, so b and the atoms' spins compare the functionals more fairly. The field gradients weren't tested in that way. Quadrupole couplings of B, Zn, Ga, Ge and In may be somewhat off. Searching 61 defects again, with three times the random moves, found a lower state at 7 of their 183 stable charges (4%).", "definitions": "Couplings are for H = S·A·I, with the state's whole spin S, and include the sign of the isotope's magnetic moment. The isotropic part a is the contact term. The axial part b is half of the dipolar principal value of largest size, so an axial tensor has a + 2b along its axis and a − b across it. At g = 2, 28.0 MHz splits a line by 1 mT. Vzz is the electric field gradient's principal value of largest size, and η is |Vxx − Vyy|/|Vzz|. In the methods other than HSE06, b and Vzz are from the principal values whose axes lie nearest to HSE06's. An atom's spin is the net spin, in electrons, of all the space that is nearer to it than to any other atom, so a vacancy's is shared among its neighbours. The parts by angular momentum are those within its PAW sphere, which misses much of a diffuse orbital and can take in some of a neighbour's. Places are in Å from the defect's middle. They and the axes are in the Cartesian frame of the primitive cell below. A small v is a vacancy.", "notes": ["DD-PBE0 gathers the spin more tightly, and has a force of 1.4 eV/Å at this structure. In a host that screens so weakly HSE06 can still spread a hole too far.", "The quadrupole coupling of Al may be somewhat too small, through its PAW file."], "structure_in_HSE06": {"in_words": "One Al lies on a 4-fold site of Si, with 4 O at 1.68 to 1.81 Å. One As lies on a 4-fold site of Si, with 4 O at 1.65 to 1.68 Å. Those two atoms are 3.15 Å apart.", "atoms_as_element_x_y_z_spin": ["Al 0.47 -1.21 -0.89 -0.01", "As -0.47 1.21 0.89 0.00", "O -0.52 0.13 -0.36 0.00", "O 1.08 1.47 1.48 0.00", "O -0.48 -2.32 -1.71 0.08", "O -1.01 2.70 0.32 0.00", "O -1.40 0.65 2.17 0.00", "O 1.54 -1.72 0.33 0.11", "O 1.60 -0.53 -2.12 0.70"]}, "spin_on_all_atoms_by_element": {"HSE06": {"Al": -0.01, "As": 0.0, "O": 1.03, "Si": -0.01}, "DD-PBE0": {"Al": -0.01, "As": 0.0, "O": 1.02, "Si": -0.01}, "r²SCAN": {"Al": -0.01, "As": 0.0, "O": 1.03, "Si": -0.02}, "PBEsol": {"Al": -0.01, "As": 0.0, "O": 1.02, "Si": -0.01}}, "isotopes": {"²⁷Al": {"I": "5/2", "γ/2π_MHz/T": 11.103, "Q_barn": 0.1466, "natural_abundance_percent": 100.0, "tests_on_radicals": {"with s-like spin": {"all_electron_a_in_HSE06_MHz": 640, "VASP's_error_percent": {"HSE06": -1, "r²SCAN": -5, "PBEsol": 0}}, "with pure p spin": {"all_electron_a_in_HSE06_MHz": -118, "VASP's_error_percent": {"HSE06": 4, "r²SCAN": 11, "PBEsol": -4}}, "VASP's_error_in_b_in_HSE06_percent": 0}}, "⁷⁵As": {"I": "3/2", "γ/2π_MHz/T": 7.315, "Q_barn": 0.314, "natural_abundance_percent": 100.0, "tests_on_radicals": {"with s-like spin": {"all_electron_a_in_HSE06_MHz": 1127, "VASP's_error_percent": {"HSE06": 2, "r²SCAN": -3, "PBEsol": 3}}, "with pure p spin": {"all_electron_a_in_HSE06_MHz": -25.0, "VASP's_error_percent": {"HSE06": 43, "r²SCAN": 218, "PBEsol": -30}}, "VASP's_error_in_b_in_HSE06_percent": 1}}, "¹⁷O": {"I": "5/2", "γ/2π_MHz/T": -5.774, "Q_barn": -0.0256, "natural_abundance_percent": 0.038, "tests_on_radicals": {"with s-like spin": {"all_electron_a_in_HSE06_MHz": -275, "VASP's_error_percent": {"HSE06": 3, "r²SCAN": 15, "PBEsol": 6}}, "with pure p spin": {"all_electron_a_in_HSE06_MHz": -58.8, "VASP's_error_percent": {"HSE06": 5, "r²SCAN": 69, "PBEsol": 19}}, "VASP's_error_in_b_in_HSE06_percent": 2}}, "²⁹Si": {"I": "1/2", "γ/2π_MHz/T": -8.465, "natural_abundance_percent": 4.6832, "tests_on_radicals": {"with s-like spin": {"all_electron_a_in_HSE06_MHz": -416, "VASP's_error_percent": {"HSE06": 1, "r²SCAN": -5, "PBEsol": 2}}, "with pure p spin": {"all_electron_a_in_HSE06_MHz": -145, "VASP's_error_percent": {"HSE06": 3, "r²SCAN": -15, "PBEsol": 8}}, "VASP's_error_in_b_in_HSE06_percent": -1}}}, "about_the_shells": "No symmetry was imposed on the runs. The approximate point group has those of the crystal's operations that keep the nearby atoms within 0.07 Å (0.2 Å in a flexible network, if its bonds match), and the main spins and their couplings within 15%, in HSE06 or on a mesh if one was run. Spins and tensors are averaged over it, since the supercell and its k-point often have less symmetry than the defect. Where they split like nuclei by more than that, the group found is too low. A shell is the nuclei of one element that lie about as far from the defect's middle and whose principal values match within about 5% of the largest, by symmetry or by chance. Its values are their mean, and its place, neighbours and axis are those of one of them. Only the defect's own atoms, those with the most spin and the most strongly coupled are given, and none that lies nearly as close to the defect's image in the next cell. The values are for one frozen structure, whose spin can be gathered on fewer atoms than ESR finds. A real centre that hops or tunnels between like distortions shows their average, and one on another of the host's sites may differ.", "approximate_point_group": "C1", "shells": [{"nucleus": "²⁷Al", "count": 1, "role": "the defect's own", "place_Å": "0.47 -1.21 -0.89", "from_the_nearest_atom_with_the_most_spin_Å": 1.81, "neighbours": "4 O at 1.68 to 1.81 Å", "spin_on_each_atom": {"HSE06": -0.013, "DD-PBE0": -0.01, "r²SCAN": -0.013, "PBEsol": -0.008}, "spin_in_its_sphere_in_HSE06": {"s": -0.003, "p": -0.007, "d": -0.004}, "isotropic_a_MHz": {"HSE06": -26.3, "DD-PBE0": -25.0, "r²SCAN": -26.3, "PBEsol": -21.2}, "axial_b_MHz": {"HSE06": 0.82, "DD-PBE0": 1.2, "r²SCAN": 0.41, "PBEsol": 0.37}, "principal_values_in_HSE06_MHz": [-27.5, -26.8, -24.7], "axis_of_b_in_HSE06": "-0.60 -0.45 0.66", "quadrupole_coupling_eQVzz/h_MHz": {"HSE06": -11.4, "DD-PBE0": -12.6, "r²SCAN": -10.1, "PBEsol": -9.82}, "η_in_HSE06": 0.98}, {"nucleus": "⁷⁵As", "count": 1, "role": "the defect's own", "place_Å": "-0.47 1.21 0.89", "from_the_nearest_atom_with_the_most_spin_Å": 4.05, "neighbours": "4 O at 1.65 to 1.68 Å", "spin_on_each_atom": {"HSE06": 0.0, "DD-PBE0": 0.0, "r²SCAN": 0.0, "PBEsol": 0.0}, "isotropic_a_MHz": {"HSE06": -1.31, "DD-PBE0": -0.69, "r²SCAN": -1.68, "PBEsol": -1.37}, "axial_b_MHz": {"HSE06": 0.16, "DD-PBE0": 0.2, "r²SCAN": 0.12, "PBEsol": 0.11}, "principal_values_in_HSE06_MHz": [-1.55, -1.39, -0.99], "axis_of_b_in_HSE06": "-0.60 0.46 0.65", "quadrupole_coupling_eQVzz/h_MHz": {"HSE06": -34.6, "DD-PBE0": -36.4, "r²SCAN": -33.0, "PBEsol": -32.3}, "η_in_HSE06": 0.58}, {"nucleus": "¹⁷O", "count": 1, "role": "the one with the most spin in HSE06", "place_Å": "1.60 -0.53 -2.12", "neighbours": "1 Si at 1.68 Å and 1 Al at 1.81 Å", "spin_on_each_atom": {"HSE06": 0.7, "DD-PBE0": 0.864, "r²SCAN": 0.529, "PBEsol": 0.428}, "spin_in_its_sphere_in_HSE06": {"s": 0.01, "p": 0.568}, "isotropic_a_MHz": {"HSE06": -43.0, "DD-PBE0": -61.6, "r²SCAN": -61.5, "PBEsol": -15.8}, "core's_part_of_a_in_HSE06_MHz": 90.0, "axial_b_MHz": {"HSE06": -108, "DD-PBE0": -131, "r²SCAN": -81.9, "PBEsol": -64.2}, "principal_values_in_HSE06_MHz": [-258, 65.0, 64.5], "axis_of_b_in_HSE06": "0.71 0.00 0.70", "quadrupole_coupling_eQVzz/h_MHz": {"HSE06": -11.3, "DD-PBE0": -14.6, "r²SCAN": -7.69, "PBEsol": -5.37}, "η_in_HSE06": 0.68}, {"nucleus": "¹⁷O", "count": 1, "place_Å": "1.54 -1.72 0.33", "from_the_nearest_atom_with_the_most_spin_Å": 2.72, "neighbours": "1 Si at 1.61 Å and 1 Al at 1.70 Å", "spin_on_each_atom": {"HSE06": 0.109, "DD-PBE0": 0.045, "r²SCAN": 0.139, "PBEsol": 0.14}, "spin_in_its_sphere_in_HSE06": {"s": 0.003, "p": 0.096}, "isotropic_a_MHz": {"HSE06": -14.0, "DD-PBE0": -11.6, "r²SCAN": -19.5, "PBEsol": -8.16}, "core's_part_of_a_in_HSE06_MHz": 15.3, "axial_b_MHz": {"HSE06": -18.4, "DD-PBE0": -8.52, "r²SCAN": -22.5, "PBEsol": -21.5}, "principal_values_in_HSE06_MHz": [-50.9, 4.64, 4.32], "axis_of_b_in_HSE06": "-0.67 -0.31 0.68", "quadrupole_coupling_eQVzz/h_MHz": {"HSE06": -3.22, "DD-PBE0": -3.81, "r²SCAN": -2.67, "PBEsol": -2.62}, "η_in_HSE06": 0.67}, {"nucleus": "¹⁷O", "count": 1, "place_Å": "-0.48 -2.32 -1.71", "from_the_nearest_atom_with_the_most_spin_Å": 2.77, "neighbours": "1 Si at 1.60 Å and 1 Al at 1.68 Å", "spin_on_each_atom": {"HSE06": 0.076, "DD-PBE0": 0.03, "r²SCAN": 0.114, "PBEsol": 0.121}, "spin_in_its_sphere_in_HSE06": {"s": 0.001, "p": 0.067}, "isotropic_a_MHz": {"HSE06": -4.86, "DD-PBE0": -3.16, "r²SCAN": -11.3, "PBEsol": -2.6}, "core's_part_of_a_in_HSE06_MHz": 10.9, "axial_b_MHz": {"HSE06": -13.1, "DD-PBE0": -5.91, "r²SCAN": -18.4, "PBEsol": -18.5}, "principal_values_in_HSE06_MHz": [-31.0, 8.4, 8.05], "axis_of_b_in_HSE06": "-0.36 -0.64 0.67", "quadrupole_coupling_eQVzz/h_MHz": {"HSE06": -3.26, "DD-PBE0": -3.72, "r²SCAN": -2.73, "PBEsol": -2.76}, "η_in_HSE06": 0.75}, {"nucleus": "¹⁷O", "count": 1, "place_Å": "1.01 1.27 -3.87", "from_the_nearest_atom_with_the_most_spin_Å": 2.58, "neighbours": "2 Si at 1.59 to 1.63 Å", "spin_on_each_atom": {"HSE06": 0.075, "DD-PBE0": 0.056, "r²SCAN": 0.082, "PBEsol": 0.082}, "spin_in_its_sphere_in_HSE06": {"s": 0.001, "p": 0.069}, "isotropic_a_MHz": {"HSE06": -2.79, "DD-PBE0": -4.05, "r²SCAN": -7.1, "PBEsol": -1.43}, "core's_part_of_a_in_HSE06_MHz": 11.4, "axial_b_MHz": {"HSE06": -13.8, "DD-PBE0": -11.0, "r²SCAN": -14.2, "PBEsol": -13.4}, "principal_values_in_HSE06_MHz": [-30.3, 11.1, 10.9], "axis_of_b_in_HSE06": "0.14 0.89 -0.43", "quadrupole_coupling_eQVzz/h_MHz": {"HSE06": -5.14, "DD-PBE0": -5.42, "r²SCAN": -4.86, "PBEsol": -4.87}, "η_in_HSE06": 0.63}, {"nucleus": "²⁹Si", "count": 1, "place_Å": "2.11 0.93 -2.77", "from_the_nearest_atom_with_the_most_spin_Å": 1.68, "neighbours": "4 O at 1.59 to 1.68 Å", "spin_on_each_atom": {"HSE06": -0.011, "DD-PBE0": -0.01, "r²SCAN": -0.011, "PBEsol": -0.006}, "spin_in_its_sphere_in_HSE06": {"s": -0.003, "p": -0.009, "d": -0.002}, "isotropic_a_MHz": {"HSE06": 28.4, "DD-PBE0": 33.2, "r²SCAN": 24.7, "PBEsol": 18.5}, "axial_b_MHz": {"HSE06": -0.77, "DD-PBE0": -0.83, "r²SCAN": -0.46, "PBEsol": -0.45}, "principal_values_in_HSE06_MHz": [29.8, 28.4, 26.8]}, {"nucleus": "¹⁷O", "count": 1, "place_Å": "2.12 1.98 -1.56", "from_the_nearest_atom_with_the_most_spin_Å": 2.62, "neighbours": "2 Si at 1.60 to 1.63 Å", "spin_on_each_atom": {"HSE06": 0.021, "DD-PBE0": 0.014, "r²SCAN": 0.028, "PBEsol": 0.032}, "spin_in_its_sphere_in_HSE06": {"p": 0.02}, "isotropic_a_MHz": {"HSE06": -1.59, "DD-PBE0": -1.7, "r²SCAN": -2.75, "PBEsol": -0.87}, "core's_part_of_a_in_HSE06_MHz": 3.31, "axial_b_MHz": {"HSE06": -4.14, "DD-PBE0": -3.06, "r²SCAN": -5.11, "PBEsol": -5.33}, "principal_values_in_HSE06_MHz": [-9.88, 2.77, 2.34], "axis_of_b_in_HSE06": "-0.28 0.86 -0.43", "quadrupole_coupling_eQVzz/h_MHz": {"HSE06": -5.13, "DD-PBE0": -5.35, "r²SCAN": -4.75, "PBEsol": -4.68}, "η_in_HSE06": 0.12}], "agreement_between_methods": {"about": "Each is against HSE06. The overlap is 1 − Σ|s − s′|/Σ(|s| + |s′|) over all atoms, and is 1 where their spins are the same. The counts and the mean are over the shells above that have a principal value of 5 MHz or more in HSE06, and the mean is of the changes' sizes, in the principal value whose axis lies nearest to that of HSE06's largest.", "DD-PBE0": {"overlap_of_the_atoms'_spins": 0.84, "shells_with_the_same_sign_of_a": "7 of 7", "same_strongest_shell": true, "mean_change_in_the_largest_principal_value_percent": 25}, "r²SCAN": {"overlap_of_the_atoms'_spins": 0.83, "shells_with_the_same_sign_of_a": "7 of 7", "same_strongest_shell": true, "mean_change_in_the_largest_principal_value_percent": 23}, "PBEsol": {"overlap_of_the_atoms'_spins": 0.74, "shells_with_the_same_sign_of_a": "7 of 7", "same_strongest_shell": true, "mean_change_in_the_largest_principal_value_percent": 22}}, "host_crystal": {"space_group": "P3_221", "primitive_cell_Å": ["4.9192 0.0000 0.0000", "-2.4596 4.2602 0.0000", "0.0000 0.0000 5.4160"], "supercell_matrix": [[-2, 1, 0], [-2, -3, 0], [2, 1, 2]], "nearest_image_Å": 13}, "run_times": ["a rough start in PBEsol or PBEsol+U, an HSE06 relaxation, and the couplings in HSE06 and then in the three other methods, in VASP (144 atoms): 9,393 s on 16 vCPUs (AMD EPYC)."]}